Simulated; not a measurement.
{"formula": "V12Rh3Ir", "space_group": "Pmmm", "property": "Mössbauer parameters", "of": {"nucleus": "193Ir"}, "method": {"name": "r²SCAN", "program": "dft", "known_error": "These runs use's own PAW data, which differ from the ground state's."}, "notes": ["Spin–orbit coupling is left out, which can move the gradients at and beside Ir. In our tests it moved some heavy elements' by next to nothing, and Bi's in Bi₂Se₃ by over half."], "values": {"sites": {"Ir": {"isomer_shift_mm_per_s": 2.44, "quadrupole_splitting_mm_per_s": -0.02, "Vzz_1e21_V_per_m2": -0.11, "asymmetry": 0.59, "Vzz_axis": "along a"}}}, "structure": {"cell": {"a": 4.749, "b": 4.75, "c": 9.498}, "sites": [["V", "2i", 0.25, 0, 0], ["V", "2j", 0.25, 0, 0.5], ["V", "2r", 0, 0.5, 0.1246], ["V", "2r", 0, 0.5, 0.3745], ["V", "4v", 0.5, 0.25, 0.2504], ["Rh", "1f", 0.5, 0.5, 0], ["Rh", "2q", 0, 0, 0.2495], ["Ir", "1h", 0.5, 0.5, 0.5]], "relaxed_in": "r²SCAN", "starting_structure": "a guess, made by putting other elements into another crystal's structure, and relaxing or resizing it with learned potentials"}, "ground_state": {"method": "r²SCAN", "program": "dft", "energy_above_hull_meV_per_atom": 1, "magnetic_order": "none"}, "notes_on_the_results": {"notes": ["The parameters are for atoms at rest. Velocities are for the γ ray of 73 keV. The splitting has the sign of eQVzz, for the ground level's tabulated quadrupole moment Q of +751 mb (Stone, IAEA, INDC(NDS)-0833, 2021).", "By Löwdin's projections in the DFT code, Ir's d orbitals hold 7.87 electrons, and dxy + dx²−y² − (dxz + dyz)/2 − dz² is 0.00, with z along the axis of Vzz. These counts move charge from anions to cations, so they compare only between sites with like neighbours, and to about 0.03 electron. A positive imbalance makes Vzz more positive, but uneven p orbitals, which aren't counted, often outweigh it.", "The isomer shift is against Ir metal, from the density at the nucleus by a straight line that is fitted to the measured shifts of 7 sites. So few sites make the known error itself unsure, and five of them are complex ions, which we calculated in salts of our own choice."]}, "run_times": {"this_property": ["r²SCAN single point with electric field gradients (16 atoms, 900 k-points): 2.8 min on 4 vCPUs (Intel Xeon).", "r²SCAN single point with electric field gradients on a coarser k-mesh as a check (16 atoms, 448 k-points): 61 s on 4 vCPUs (Intel Xeon).", "r²SCAN single point (16 atoms, 448 k-points): 29 s on 16 vCPUs (Intel Xeon).", "Together these used 23 vCPU-minutes."]}}